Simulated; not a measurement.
{"reaction": "[IrCl(PF3)2]2 → 2 IrCl(PF3)2", "what": "Splitting the dimer of chlorobis(trifluorophosphine)iridium, in the gas", "ligands": {"PF3": "trifluorophosphine"}, "about": "Each species is calculated as one uncharged molecule in vacuum, in its lowest form found, whatever its form in a real solid, liquid or vapour. Molecules are chosen to fill series, and some have never been made.", "method": {"program": "The DFT code, in Gaussian basis sets, with all electrons and scalar relativity (X2C).", "structures": "Shapes, conformers and spins were searched with the learned potential OrbMol-v2. The lowest few of each spin were then relaxed in PBE0-D3(BJ), which also gave the harmonic vibrations. That used x2c-TZVPPall on C and H, and the energies' basis on other atoms.", "energies": "Single points on those structures, each with a search for lower electronic states, in x2c-TZVPPall (quadruple zeta from K on) with added diffuse functions, and with no counterpoise correction. Open shells are unrestricted, and so is a singlet where that lowers it. Each species has the spin that is lowest in ωB97M-V, which is the main method. ωB97M(2) is a double hybrid. Its second-order term can fail badly for a partly filled d shell, above all in the first row.", "thermal_terms": "An ideal gas at 1 bar, of rigid rotors with PBE0-D3(BJ)'s unscaled harmonic vibrations. The entropy of modes under about 100 cm⁻¹ is damped by Grimme's formula. Only one conformer counts, so entropies and free energies of floppy molecules are rough. All the methods share these terms, and the spin–orbit shift.", "charges_and_bond_orders": "Intrinsic charges and spin populations come from the DFT code's own form of intrinsic atomic orbitals, and bond orders are Wiberg–Mayer indices in similar orbitals.", "spin_orbit_coupling": "Its shift is that of self-consistent two-component PBE0, in a triple-zeta basis with spin–orbit core potentials on heavy atoms. A light degenerate radical has its first-order lowering instead, and a free F, Cl or Br atom has its hydride's shift plus that lowering (an atom's from the DFT code's built-in PBE atom)."}, "check_against_measurements": "This reaction counts as unchecked, as the check had too few cases like it. On 20 measured enthalpies of splitting dimers (halides of Li, Na, K, Al, Ga, In, Sn and Fe, and Al2Me6), ωB97M-V is off by a mean of 5 kJ/mol (3.1%), and passes the marks that were set beforehand.", "check_of_the_search": "Of 139 random reactions that were searched again, with 2.5 times the effort and other random starts, 0 of 263 species and 2 of 32 saddles came out over 4 kJ/mol lower. The largest fall in a barrier was 41 kJ/mol (13%). The reaction enthalpies moved by a mean of 0.1 kJ/mol (0.04%). That leaves out 1 whose repeat hadn't ended.", "products_less_reactants": {"enthalpy_at_298_K_kJ_per_mol": {"ωB97M-V": 238.9, "PBE0-D3(BJ)": 222.2, "r²SCAN-D4": 205.8, "ωB97M(2)": 251.3}, "agreement": "The 4 values agree on its sign. They span 46 kJ/mol, or 19% of ωB97M-V's.", "no_value": {"CCSD(T)": "A run failed, or lacked memory."}, "its_parts_kJ_per_mol": {"ωB97M-V electronic energy": 243.4, "spin–orbit shift": 0.1, "PBE0-D3(BJ) zero-point energy": -3.2, "heating to 298 K": -1.4}, "PBE0-D3(BJ)_entropy_at_298_K_J_per_mol_K": 201, "ωB97M-V_Gibbs_energy_at_1_bar_kJ_per_mol": {"298 K": 179, "500 K": 137, "700 K": 95}, "D3(BJ)_dispersion's_part_of_PBE0's_value_kJ_per_mol": 31.1}, "ceilings_on_the_rate": {"method": "A rough ceiling, as no path was searched: the equilibrium constant, times the rate at which the two products would rejoin if every collision of hard spheres 5 Å across did so, and at most kT/h. A barrier to rejoining, a change of spin or the need to line up makes the real rate lower, perhaps by powers of ten. It's the forward rate alone, in the high-pressure limit, so a small molecule at a reactor's pressure can be far slower, and a surface far faster. The rates aren't checked against measurements, and an error of 10 kJ/mol changes one 8-fold at 300 °C. The methods share their entropies, whose error can be tenfold too, and isn't in the spread.", "200 °C": {"log10_of_the_rate_per_s": {"ωB97M-V": -6.6, "PBE0-D3(BJ)": -4.7, "r²SCAN-D4": -2.9, "ωB97M(2)": -8.0}, "spread_across_methods_in_powers_of_ten": 5.0, "in_ωB97M-V": {"set_by": "the products' parting", "ΔH_kJ_per_mol": 236, "log10_of_the_prefactor_of_exp(−ΔH/RT)_per_s": 19.5}}, "300 °C": {"log10_of_the_rate_per_s": {"ωB97M-V": -2.0, "PBE0-D3(BJ)": -0.5, "r²SCAN-D4": 1.0, "ωB97M(2)": -3.1}, "spread_across_methods_in_powers_of_ten": 4.1, "in_ωB97M-V": {"set_by": "the products' parting", "ΔH_kJ_per_mol": 234, "log10_of_the_prefactor_of_exp(−ΔH/RT)_per_s": 19.4}}, "400 °C": {"log10_of_the_rate_per_s": {"ωB97M-V": 1.2, "PBE0-D3(BJ)": 2.5, "r²SCAN-D4": 3.8, "ωB97M(2)": 0.3}, "spread_across_methods_in_powers_of_ten": 3.5, "in_ωB97M-V": {"set_by": "the products' parting", "ΔH_kJ_per_mol": 233, "log10_of_the_prefactor_of_exp(−ΔH/RT)_per_s": 19.3}}}, "species": [{"species": "[IrCl(PF3)2]2", "name": "chlorobis(trifluorophosphine)iridium dimer", "formula": "Cl2F12Ir2P4", "spin": "singlet", "spins_tried": ["singlet", "quintet"], "starts_relaxed": {"by the learned potential": 54, "by DFT, until clearly higher": 6}, "in_PBE0-D3(BJ)": {"bonds_to_the_centre": [{"ligand": "Cl", "count": 1, "binds": "bridging", "distances_Å": {"Ir–Cl": [2.39, 2.39]}, "sum_of_those_bonds'_orders": 0.65, "ligand's_intrinsic_charge_e": -0.38}, {"ligand": "PF3", "count": 4, "distances_Å": {"Ir–P": 2.127}, "bond_order": 0.97, "relaxed_force_constant_N_per_m": 350, "ligand's_intrinsic_charge_e": 0.24}, {"ligand": "Cl", "count": 1, "binds": "bridging", "distances_Å": {"Ir–Cl": [2.379, 2.38]}, "sum_of_those_bonds'_orders": 0.67, "ligand's_intrinsic_charge_e": -0.37}], "angles_degrees": {"Cl–Ir–Cl": [82], "Cl–Ir–P": [91, 95, 173, 176], "P–Ir–P": [92]}, "distance_between_the_centres_Å": 3.029, "bond_order_between_the_centres": 0.08, "centre's_charge_e": {"intrinsic": -0.1, "Bader": 0.1}, "dipole_moment_D": 0.36, "highest_filled_level_eV": -7.01, "orbital_gap_eV": 4.79, "zero_point_energy_kJ_per_mol": 128.1, "entropy_at_298_K_J_per_mol_K": 722, "strongest_harmonic_infrared_bands_[cm⁻¹,km/mol]": [[887, 444], [919, 972], [930, 318], [941, 1000], [965, 291]], "atoms_Å": "Ir 0.000 0.000 0.000; Cl -1.637 -1.736 -0.132; F 1.011 3.010 0.269; P 1.454 1.552 -0.026; F 2.233 1.804 -1.341; F 2.655 1.494 0.955; F -1.937 0.749 2.384; P -0.473 0.366 2.042; F -0.310 -0.792 3.062; F 0.255 1.484 2.837; Ir -2.110 -0.493 -2.117; Cl 0.262 -0.548 -2.301; F -5.219 -0.076 -2.790; P -4.197 -0.512 -1.705; F -4.847 -1.856 -1.287; F -4.724 0.357 -0.533; F -3.162 0.069 -5.081; P -2.394 0.670 -3.874; F -1.140 1.184 -4.624; F -3.176 2.008 -3.772"}}, {"species": "IrCl(PF3)2", "name": "chlorobis(trifluorophosphine)iridium", "formula": "ClF6IrP2", "spin": "singlet", "spins_tried": ["singlet", "triplet"], "starts_relaxed": {"by the learned potential": 22, "by DFT, until clearly higher": 6}, "in_PBE0-D3(BJ)": {"bonds_to_the_centre": [{"ligand": "Cl", "count": 1, "distances_Å": {"Ir–Cl": 2.208}, "bond_order": 0.59, "relaxed_force_constant_N_per_m": 278, "ligand's_intrinsic_charge_e": -0.47}, {"ligand": "PF3", "count": 2, "distances_Å": {"Ir–P": 2.099}, "bond_order": 1.07, "relaxed_force_constant_N_per_m": 329, "ligand's_intrinsic_charge_e": 0.26}], "angles_degrees": {"Cl–Ir–P": [137], "P–Ir–P": [86]}, "centre's_charge_e": {"intrinsic": -0.05, "Bader": 0.03}, "dipole_moment_D": 1.63, "highest_filled_level_eV": -7.64, "orbital_gap_eV": 4.42, "zero_point_energy_kJ_per_mol": 62.5, "entropy_at_298_K_J_per_mol_K": 461, "strongest_harmonic_infrared_bands_[cm⁻¹,km/mol]": [[552, 151], [892, 364], [917, 279], [926, 260], [967, 515]], "atoms_Å": "Ir 0.000 0.000 0.000; Cl 1.589 0.284 1.507; F -0.534 -0.044 -3.151; P -0.502 0.821 -1.865; F 0.483 1.919 -2.338; F -1.835 1.584 -2.083; F -3.122 -0.607 -0.315; P -1.698 -1.214 -0.222; F -1.820 -2.233 -1.384; F -1.924 -2.178 0.970"}}], "notes_on_the_results": {"remarks": ["The dimer is bridged by 2 Cl."]}, "run_times": ["search over shapes, conformers and spins, with the learned potential OrbMol-v2, 2 runs (10 to 20 atoms): 40 to 157 s each on 4 vCPUs (AMD EPYC).", "PBE0-D3(BJ) relaxations and vibrations, in the DFT code (20 atoms): 221 s on one H200.", "single points in four functionals, with PBE0's charges and bond orders, in the DFT code, 2 runs (20 atoms): 346 to 544 s each on 16 vCPUs (AMD EPYC, Intel Xeon).", "PBE0-D3(BJ) relaxation along soft imaginary modes, and vibrations, in the DFT code (20 atoms): 1,440 s on 16 vCPUs (Intel Xeon).", "PBE0-D3(BJ) relaxations and vibrations, in the DFT code (10 atoms): 1,160 s on 8 vCPUs (AMD EPYC).", "single points in four functionals, with PBE0's charges and bond orders, in the DFT code (10 atoms): 231 s on 8 vCPUs (AMD EPYC).", "PBE0 single points without and with spin–orbit coupling, in the DFT code (20 atoms): 47 s on 16 vCPUs (Intel Xeon).", "CCSD(T), not tried on CPUs once it had given no value on a GPU: 1 s on 4 vCPUs (AMD EPYC).", "PBE0 single points without and with spin–orbit coupling, in the DFT code (10 atoms): 16 s on 8 vCPUs (AMD EPYC).", "CCSD(T) in a triple-zeta basis, and MP2 in a quadruple-zeta one, in the DFT code (10 atoms): 518 s on 16 vCPUs (AMD EPYC)."]}